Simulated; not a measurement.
{"formula": "Y4PdSn3", "space_group": "Pmm2", "property": "optical response and colour of a metal", "method": {"name": "r²SCAN", "program": "dft", "known_error": "In our tests on 21 metals, its reflectance near 633 nm missed the measured one by 4 percentage points in the median, but by 19 to 28 in copper, TiN and AuAl₂, and in an earlier test by 38 in VN."}, "notes": ["The spectrum is that of independent particles, without local fields or spin–orbit coupling. The free electrons' damping isn't calculated, but taken as 0.1 eV. The transitions between bands are smeared by 0.1 eV, and their lifetimes, which would smooth peaks and dips, are left out.", "A reflectance is a flat surface's at normal incidence, and the colour is that of its mirror reflection in daylight. They and ε are means over polarisations. The film is free-standing and has that mean ε, and the sunlight is AM1.5G. The sphere is far smaller than the wavelength, and a value for a range is a mean over photon energy.", "The lowest plasmon is taken as the first energy at which ε₁ rises through zero with an ε₂ under 2, or under 5 if that zero is sharp. The strongest peak of energy loss can lie far higher. Over 8 eV ε₁ often grazes zero, so the plasmon can be many eV wide, and another zero could have counted. Its energy hasn't been tested against measurement."], "caution": "The crystal's structure or ground state is in some doubt; see the notes after the results.", "structure": {"cell": {"a": 4.367, "b": 4.308, "c": 11.271}, "sites": [["Y", "1a", 0, 0, 0], ["Y", "1b", 0, 0.5, 0.526], ["Y", "1c", 0.5, 0, 0.2922], ["Y", "1d", 0.5, 0.5, 0.7865], ["Pd", "1a", 0, 0, 0.7373], ["Sn", "1b", 0, 0.5, 0.2463], ["Sn", "1c", 0.5, 0, 0.5714], ["Sn", "1d", 0.5, 0.5, 0.0631]], "relaxed_in": "r²SCAN", "starting_structure": "a guess, made by putting other elements into a known structure and scaling its cell"}, "values": {"unscreened_plasma_energy_of_free_electrons_eV": 2.69, "least_unscreened_plasma_energy_over_polarisations_eV": 1.72, "polarisation_of_plasmon_and_onset": "along a", "lowest_plasmon_eV": 13.22, "interband_onset_eV": null, "reflectance_percent": {"450 nm": 41, "550 nm": 41, "633 nm": 46, "650 nm": 47}, "permittivity_at_633_nm": {"ε1": 0.33, "ε2": 13}, "interband_ε2": {"0.5 eV": 49, "0.75 eV": 42, "1 eV": 23, "1.25 eV": 20, "1.5 eV": 18, "2 eV": 13, "3 eV": 11, "5 eV": 8.9}, "colour_CIELAB": {"L*": 71, "a*": 2, "b*": 1, "C*": 3}, "sunlight_absorbed_by_an_opaque_piece_percent": 50, "daylight_through_a_10_nm_film_percent": 36, "width_of_hyperbolic_range_eV": 0.0, "absorption_of_a_small_sphere_in_water_um2_per_um3": {"400 to 700 nm": 18, "700 to 1350 nm": 7.1}, "mean_interband_ε2_from_800_to_2500_nm": 30}, "ground_state": {"method": "r²SCAN", "program": "dft", "energy_above_hull_meV_per_atom": 84, "magnetic_order": "none"}, "notes_on_the_results": {"notes": ["The free electrons' plasma energy is 2.69 eV (3.3 along a, 2.8 along b and 1.7 along c). The plasmon is given for light polarised along a, where the crystal conducts best. That polarisation's ε₁ first rises through zero at 0.52 eV, but with an ε₂ of 60 that is too damped to count as a plasmon. The lowest zero that is sharp, or has little loss, is the plasmon at 13.22 eV.", "For light polarised along a, the ε₂ of the transitions between bands is already over 1 at 0.3 eV, the lowest energy that is looked at, so no onset is given. A clear window, in which it stays under 1 just above the plasmon, is looked for only where the plasmon lies under 5 eV.", "At 633 nm, by axis, ε is −0.09 + 14i along a, 2.8 + 11i along b and −1.7 + 15i along c. Depending on the polarisation, it reflects 48% along a, 39% along b and 51% along c, a contrast of 12 points.", "The absorption of a small sphere of it in water has no strong, clear peak between 0.5 and 5 eV, but rises to 54 μm² per μm³ by 5 eV. The sphere's plasmon needs ε₁ near −3.5 and a small ε₂.", "From 3.76 eV to 5.15 eV, ε₁ is negative for one polarisation and positive for another, and that is the widest of several such stretches. But to count as hyperbolic it has to be larger in size than ε₂ in both, and no such range is 0.05 eV wide. Within that stretch it comes nearest at 4.36 eV, where ε is −0.76 + 9.5i along a, −1.3 + 8.9i along b and 1.6 + 9.1i along c.", "The remaining notes are on the crystal's structure and ground state.", "The crystal's relaxation moved far from the starting structure."]}, "run_times": {"this_property": ["r²SCAN single point with independent-particle optics (8 atoms, 288 k-points, 144-point k-mesh for the optics, 137 bands, k·p interpolation between the k-points): 99 s on 4 vCPUs (AMD EPYC)."]}}